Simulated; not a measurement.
{"formula": "BaBi2As2", "space_group": "R-3m", "property": "orbital make-up of the electronic states", "method": {"name": "r²SCAN+rVV10, with Löwdin's projections of the states", "program": "our DFT code", "known_error": "In our tests on 61 crystals, our DFT code and VASP agreed within 0.05 eV on a centre and 1 point on a share nine times in ten, but another choice of orbitals often changes a share by 10 to 60% of itself, and typically moves a centre by 0.1 eV, or by 0.3 for an early metal's d and 0.7 for a metal's p."}, "notes": ["Our DFT code projects the states on free atoms' orbitals, made orthogonal by Löwdin's method, and our own script averages over energy, so counts and shares are approximate.", "A shell's centre is the mean energy of the middle 80% of its filled states, over all its element's atoms, and its marks are the means around their 10% and 90% points. Its count includes its share of the bonds, so a formally empty shell has one too.", "Energies are from the Fermi level, and states are counted down to −17 eV. A shell may have gaps between its marks, so its centre is a mean and needn't be a level. Weight in a distant band can pull a mark far out, and the centre too.", "Densities of states are of both spins, and are converged to about 5%, except beside narrow peaks and in dips. Those at the Fermi level are averaged over about 0.1 eV, so beside a steep edge they take in its tail.", "The rest of the states lies in shells that aren't named, such as most elements' outer s, or in no orbital, as between the atoms. Most metals' empty p shells aren't projected on, so their neighbours' counts and shares take in part of that weight.", "The empty d shell of Ba is projected on for the shares, and not for the counts.", "The d shell of Ba is wide enough to take in part of the neighbours' states, so its weight at the Fermi level can be too high.", "These states are calculated without spin–orbit coupling, which would split Ba 5p and Bi 6p."], "structure": {"cell": {"a": 4.654, "c": 25.267}, "sites": [["Ba", "3a", 0, 0, 0], ["Bi", "6c", 0, 0, 0.2116], ["As", "6c", 0, 0, 0.4122]], "relaxed_in": "r²SCAN+rVV10", "starting_structure": "a calculated one from the Alexandria database"}, "values": {"filled_shells": {"Ba 5p": {"electrons_per_atom": 6.0, "centre_eV": -14.13, "lower_mark_eV": -14.4, "upper_mark_eV": -13.2}, "Bi 6s": {"electrons_per_atom": 1.9, "centre_eV": -11.23, "lower_mark_eV": -13.0, "upper_mark_eV": -5.6}, "Bi 6p": {"electrons_per_atom": 2.9, "centre_eV": -3.4, "lower_mark_eV": null, "upper_mark_eV": -0.9}, "As 4s": {"electrons_per_atom": 1.8, "centre_eV": -10.77, "lower_mark_eV": -13.1, "upper_mark_eV": -7.2}, "As 4p": {"electrons_per_atom": 4.0, "centre_eV": -2.86, "lower_mark_eV": -6.3, "upper_mark_eV": -1.0}}, "states_at_the_fermi_level_per_eV_per_atom": 0.29, "mean_states_per_eV_per_atom_in_ranges_from_the_fermi_level": {"−1.5 to 0 eV": 0.31, "−0.3 to 0 eV": 0.33, "0 to 0.3 eV": 0.33, "0 to 1.5 eV": 0.6}, "shares_at_the_fermi_level_percent": {"Bi 6p": 46, "As 4p": 32, "Ba 5d": 8, "As 4s": 6, "Bi 6s": 3, "the rest": 4}, "states_at_the_fermi_level_per_eV_per_atom_of_its_element": {"Ba 5d": 0.12, "Bi 6s": 0.022, "Bi 6p": 0.34, "As 4s": 0.048, "As 4p": 0.24}}, "ground_state": {"method": "r²SCAN+rVV10", "program": "our DFT code", "energy_above_hull_meV_per_atom": 113, "magnetic_order": "none"}, "notes_on_the_results": {"notes": ["Part of Bi 6p lies far down, among the s bands, which pull its lower mark down to −8.2 eV, so that isn't given as a value.", "Within 1.5 eV of the Fermi level the density of states, per eV and atom and averaged over about 0.1 eV, is highest (0.87) at +1.40 eV. Within 1.5 eV of the Fermi level it is lowest (0.091) at −1.20 eV."]}, "run_times": {"this_property": ["Our DFT code, r²SCAN+rVV10 single point with density of states, 2 runs (5 atoms, 9×9×9 k-mesh, 17×17×17 k-mesh for the density of states): 17 to 27 s each on 16 vCPUs.", "Of these, the runs added for the analysis of the shells (methods run: r²SCAN+rVV10) used 4.5 vCPU-minutes.", "Of these, the runs added for the analysis of the Fermi level (methods run: r²SCAN+rVV10) used 7.2 vCPU-minutes.", "A calculation may also rest on runs that weren't added for it."]}}